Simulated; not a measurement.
{"formula": "CaZrZn", "space_group": "I4/mmm", "property": "optical response and colour of a metal", "method": {"name": "r²SCAN", "program": "dft", "known_error": "In our tests on 21 metals, its reflectance near 633 nm missed the measured one by 4 percentage points in the median, but by 19 to 28 in copper, TiN and AuAl₂, and in an earlier test by 38 in VN."}, "notes": ["The spectrum is that of independent particles, without local fields or spin–orbit coupling. The free electrons' damping isn't calculated, but taken as 0.1 eV. The transitions between bands are smeared by 0.1 eV, and their lifetimes, which would smooth peaks and dips, are left out.", "A reflectance is a flat surface's at normal incidence, and the colour is that of its mirror reflection in daylight. They and ε are means over polarisations. The film is free-standing and has that mean ε, and the sunlight is AM1.5G. The sphere is far smaller than the wavelength, and a value for a range is a mean over photon energy. The dip is the lowest clear local minimum from 390 to 750 nm, and its place is only rough.", "The lowest plasmon is taken as the first energy at which ε₁ rises through zero with an ε₂ under 2, or under 5 if that zero is sharp. The strongest peak of energy loss can lie far higher. Over 8 eV ε₁ often grazes zero, so the plasmon can be many eV wide, and another zero could have counted. Its energy hasn't been tested against measurement."], "values": {"unscreened_plasma_energy_of_free_electrons_eV": 3.15, "least_unscreened_plasma_energy_over_polarisations_eV": 1.43, "polarisation_of_plasmon_and_onset": "across c", "lowest_plasmon_eV": 12.82, "interband_onset_eV": null, "reflectance_percent": {"450 nm": 50, "550 nm": 62, "633 nm": 60, "650 nm": 61}, "permittivity_at_633_nm": {"ε1": -6.7, "ε2": 19}, "dip_in_reflectance": {"wavelength_nm": 410, "reflectance_percent": 39}, "interband_ε2": {"0.5 eV": 39, "0.75 eV": 28, "1 eV": 32, "1.25 eV": 27, "1.5 eV": 33, "2 eV": 18, "3 eV": 6.9, "5 eV": 5.4}, "plasmonic_quality_−ε1/ε2_at_633_nm": 0.36, "colour_CIELAB": {"L*": 82, "a*": -4, "b*": 10, "C*": 11}, "sunlight_absorbed_by_an_opaque_piece_percent": 42, "daylight_through_a_10_nm_film_percent": 30, "width_of_hyperbolic_range_eV": 0.0, "absorption_of_a_small_sphere_in_water_um2_per_um3": {"400 to 700 nm": 25, "700 to 1350 nm": 4.7}, "mean_interband_ε2_from_800_to_2500_nm": 31}, "structure": {"cell": {"a": 3.467, "c": 24.922}, "sites": [["Ca", "4e", 0, 0, 0.0714], ["Zr", "4e", 0, 0, 0.2101], ["Zn", "4e", 0, 0, 0.3489]], "relaxed_in": "r²SCAN", "starting_structure": "a calculated one from the Alexandria database"}, "ground_state": {"method": "r²SCAN", "program": "dft", "energy_above_hull_meV_per_atom": 107, "magnetic_order": "none"}, "notes_on_the_results": {"notes": ["The free electrons' plasma energy is 3.15 eV (3.7 across c and 1.4 along c). The plasmon is given for light polarised across c, where the crystal conducts best. That polarisation's ε₁ first rises through zero at 0.78 eV, but with an ε₂ of 28 that is too damped to count as a plasmon. The lowest zero that is sharp, or has little loss, is the plasmon at 12.82 eV.", "Up to 8 eV, the mean ε₂ of the transitions between bands has a local peak of 9.1 at 3.6 eV. For light polarised across c, the ε₂ of the transitions between bands is already over 1 at 0.3 eV, the lowest energy that is looked at, so no onset is given. A clear window, in which it stays under 1 just above the plasmon, is looked for only where the plasmon lies under 5 eV.", "At 633 nm, depending on the polarisation, it reflects 62% across c and 56% along c, a contrast of 6 points.", "The absorption of a small sphere of it in water has no strong, clear peak between 0.5 and 5 eV, but rises to 89 μm² per μm³ by 5 eV. The sphere's plasmon needs ε₁ near −3.5 and a small ε₂.", "From 2.82 eV to 3.53 eV, ε₁ is negative for one polarisation and positive for another, and that is the widest of several such stretches. But to count as hyperbolic it has to be larger in size than ε₂ in both, and no such range is 0.05 eV wide. Within that stretch it comes nearest at 3.03 eV, where ε is −1.6 + 6.8i across c and 1.9 + 7.8i along c."]}, "run_times": {"this_property": ["r²SCAN single point with independent-particle optics (6 atoms, 400 k-points, 100-point k-mesh for the optics, 97 bands, k·p interpolation between the k-points): 70 s on 4 vCPUs (Intel Xeon)."]}}